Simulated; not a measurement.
{"formula": "CsI", "space_group": "Pm-3m", "property": "a first look at the phonon spectrum and its stability", "method": {"name": "harmonic phonons in a learned potential, starting from the crystal as relaxed in r²SCAN+rVV10", "program": "the learned potential PET-OMat", "settings": {"potential": "PET-OMat"}, "run_in": "PET-OMat", "by_quantity": ["standard entropy: PET-OMat, harmonic, on a structure that the potential relaxed and DFT didn't, at 298 K", "heat capacity: PET-OMat, harmonic, at constant volume, on a structure that the potential relaxed and DFT didn't, at 298 K", "highest phonon at Γ without LO–TO splitting: PET-OMat, harmonic, on a structure that the potential relaxed and DFT didn't"], "in_general": "The potential, and not DFT, relaxes the crystal. Force constants come from moving each atom in a supercell. A potential has no electric fields or spins, so the LO–TO splitting is missing. In PET-MAD, 14 of 217 non-magnetic crystals known at room temperature have imaginary modes, and nine in ten of the stable ones' entropies lie within 8% of measured ones (CRC Handbook; Robie and Hemingway, 1995). The potential gives the forces, and no DFT is run. Our own scripts relax the crystal, and find the force constants and frequencies at the calculated wavevectors. phonopy interpolates, and the scripts sum over its modes."}, "notes": ["Dispersion: every mode's frequency in cm⁻¹ along three lines from Γ, in the reciprocal axes of the conventional cell, up to the wave that doubles the primitive cell. A point with * is interpolated."], "structure": {"cell": {"a": 4.537}, "sites": [["Cs", "1a", 0, 0, 0], ["I", "1b", 0.5, 0.5, 0.5]], "relaxed_in": "r²SCAN+rVV10", "starting_structure": "a measured one from the Crystallography Open Database"}, "values": {"has_no_imaginary_phonon_by_a_learned_potential": true, "lowest_optical_phonon_at_Γ_(negative_if_imaginary)_by_a_learned_potential_in_cm⁻¹": 46, "highest_phonon_at_Γ_without_the_LO_shift_by_a_learned_potential_in_cm⁻¹": 46, "lowest_phonon_among_the_waves_that_double_the_cell_(negative_if_imaginary)_by_a_learned_potential_in_cm⁻¹": 26, "most_imaginary_phonon_(negative_or_0_if_there_is_none)_by_a_learned_potential_in_cm⁻¹": 0, "top_of_the_phonon_spectrum_by_a_learned_potential_in_cm⁻¹": 75, "mean_phonon_frequency_by_a_learned_potential_in_cm⁻¹": 43, "ratio_of_the_lowest_phonon_gap's_upper_edge_to_its_lower_(1_if_there_is_no_gap)_by_a_learned_potential": 1, "zero-point_energy_by_a_learned_potential_in_meV_per_atom": 7.9, "vibrational_entropy_at_298_K_by_a_learned_potential_in_J/(K·mol_of_atoms)": 65.5, "harmonic_heat_capacity_at_298_K_by_a_learned_potential_in_J/(K·mol_of_atoms)": 24.8}, "notes_on_the_results": {"notes": ["Harmonic phonons in the learned potential PET-OMat, which learned PBE, from moving each atom in a supercell at least 26 Å across. The potential itself relaxed the crystal, to 51.00 Å³ per atom (9% more than in r²SCAN+rVV10), and every value here is for that structure, which DFT didn't relax. The potential has no electric fields, so a polar insulator's LO–TO splitting is missing, and the top of its spectrum may be too low.", "Structure as PET-OMat, and not DFT, relaxed it: {\"group\": \"Pm-3m\", \"cell\": {\"a\": 4.672}, \"sites\": [[\"Cs\", \"1a\", 0, 0, 0], [\"I\", \"1b\", 0.5, 0.5, 0.5]]} Neighbours: Cs has 8 I at 4.05 Å [CsI₈ cube]. I has 8 Cs at 4.05 Å.", "Stability: no mode is imaginary at the wavevectors that were calculated, and the interpolation finds none between them, though it can miss a weak instability to a uniform strain.", "At Γ the optical modes are at 46 (×3) cm⁻¹. The whole spectrum's top is 75 cm⁻¹.", "On the zone's boundary, where a wave doubles the cell, the lowest mode at each point is 26 cm⁻¹ at M, 29 cm⁻¹ at X and 46 cm⁻¹ at R. The softest has 100% of its kinetic energy on Cs. Cs moves furthest.", "The spectrum has no gap wider than 6 cm⁻¹.", "The mean frequency is 43 cm⁻¹. By element it is 40 for Cs and 45 for I. At 298 K the root-mean-square displacement along one axis is 0.219 Å for Cs and 0.200 Å for I.", "The zero-point energy is 7.9 meV per atom, and the vibrational free energy, with it, is −125 meV per atom at 298 K, −361 at 600 K and −733 at 1000 K. At 298 K the entropy is 65.5 and the heat capacity at constant volume 24.8 J/(K·mol of atoms), which is 100% of 3R. These leave out anharmonicity, thermal expansion and any part of the electrons or spins.", "Along (ζ, 0, 0), ζ = 0: 0 (×3), 46 (×3); ζ = 1/8*: 9 (×2), 19, 46 (×2), 61; ζ = 1/4: 17 (×2), 37, 42 (×2), 75; ζ = 3/8*: 25 (×2), 37 (×2), 52, 72; ζ = 1/2: 29 (×2), 35 (×2), 63, 63.", "Along (ζ, ζ, 0), ζ = 0: as above; ζ = 1/8*: 12, 17, 24, 46, 47, 68; ζ = 1/4: 21, 30, 39, 43, 51, 63; ζ = 3/8*: 25, 33, 38, 47, 55, 55; ζ = 1/2: 26, 31, 41 (×2), 57 (×2).", "Along (ζ, ζ, ζ), ζ = 0: as above; ζ = 1/8: 19 (×2), 27, 47 (×2), 71; ζ = 1/4: 33 (×2), 43, 49 (×2), 55; ζ = 3/8: 43 (×2), 43, 51 (×2), 52; ζ = 1/2: 46 (×3), 51 (×3)."]}, "run_times": {"this_calculation": ["The learned potential PET-OMat, relaxation, and finite-displacement phonons in a supercell (256 atoms, 12 displacements): 12 s on 4 vCPUs (AMD EPYC).", "phonopy, phonon spectrum and thermal properties from given force constants (2 atoms): 1 s on 4 vCPUs (AMD EPYC).", "phonopy, phonon dispersion from given force constants (2 atoms): 1 s on 4 vCPUs (AMD EPYC).", "Together these used 56 vCPU-seconds."]}}